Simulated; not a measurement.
{"formula": "AuSb3", "space_group": "Cmmm", "property": "Mössbauer parameters", "of": {"nucleus": "197Au"}, "method": {"name": "r²SCAN+rVV10", "program": "dft", "known_error": "Those of linear gold(I) were 11 to 38% too small, and those of square-planar gold(III) up to 1.9 mm/s off, most of all where the measured one is near zero."}, "notes": ["Spin–orbit coupling is left out, which can move the gradients at and beside Au and Sb. In our tests it moved some heavy elements' by next to nothing, and Bi's in Bi₂Se₃ by over half.", "Where the asymmetry is near 1, the signs and Vzz's axis say little.", "The line was fitted to shifts from −1.47 to +2.45 mm/s, so one outside that range may be further off."], "caution": "The crystal's structure or ground state is in some doubt; see the notes after the results.", "structure": {"cell": {"a": 5.881, "b": 8.298, "c": 4.166}, "sites": [["Au", "2a", 0, 0, 0], ["Sb", "2b", 0.5, 0, 0], ["Sb", "4j", 0, 0.2274, 0.5]], "relaxed_in": "r²SCAN+rVV10", "starting_structure": "a calculated one from the Alexandria database"}, "values": {"sites": {"Au": {"isomer_shift_mm_per_s": null, "quadrupole_splitting_mm_per_s": -0.49, "Vzz_1e21_V_per_m2": -4.08, "asymmetry": 0.91, "Vzz_axis": "along c"}}}, "ground_state": {"method": "r²SCAN+rVV10", "program": "dft", "energy_above_hull_meV_per_atom": 51, "magnetic_order": "none"}, "notes_on_the_results": {"notes": ["The parameters are for atoms at rest. Velocities are for the γ ray of 77.3 keV. The splitting has the sign of eQVzz, for the ground level's tabulated quadrupole moment Q of +547 mb (Stone, IAEA, INDC(NDS)-0833, 2021).", "At Au the isomer shift comes out as +3.01 mm/s.", "By Löwdin's projections in the DFT code, Au's d orbitals hold 9.61 electrons, and dxy + dx²−y² − (dxz + dyz)/2 − dz² is +0.03, with z along the axis of Vzz. These counts move charge from anions to cations, so they compare only between sites with like neighbours, and to about 0.03 electron. A positive imbalance makes Vzz more positive, but uneven p orbitals, which aren't counted, often outweigh it.", "The isomer shift is against a source in Pt, from the density at the nucleus by a straight line that is fitted to the measured shifts of 12 sites. It misses those by nearly a fifth of their range, so the shift isn't given as a value.", "The remaining notes are on the crystal's structure and ground state.", "Another structure of this formula, one from Alexandria in space group R-3m, lies 9 meV per atom below the crystal."]}, "run_times": {"this_property": ["r²SCAN+rVV10 single point with electric field gradients (4 atoms, 10,108 k-points): 96 s on 4 vCPUs (Intel Xeon).", "r²SCAN+rVV10 single point with electric field gradients on a coarser k-mesh as a check (4 atoms, 3,920 k-points): 43 s on 4 vCPUs (Intel Xeon).", "r²SCAN+rVV10 single point (4 atoms, 2,112 k-points): 11 s on 16 vCPUs (Intel Xeon).", "Together these used 12 vCPU-minutes."]}}